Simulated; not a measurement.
{"formula": "TlBiS2", "space_group": "R-3m", "property": "point defect", "of": {"defect": "Sn on Bi's site"}, "method": {"name": "r²SCAN+rVV10 supercell at one k-point, searched from several starting structures in PBEsol, corrected for its size, and set against HSE06's band edges", "program": "VASP 6.6.1, with our DFT code for the band edges and the permittivity, and pydefect 0.10.1 for the correction"}, "notes": ["Charges from +3 to −1 were calculated, in a supercell of 48 atoms whose images lie 11.3 Å apart. There, at one mean-value k-point, away from Γ, VASP relaxed 14 defect structures with PBEsol, and then, with r²SCAN+rVV10, the best at each charge that the defect held. A relaxation stops, often at its first step in the second functional, once it is predicted to gain under 4 meV more in the first or 8 meV in the second, and that gain is counted. One that runs out of steps may have up to 50 meV left. The size correction (after Kumagai and Oba) uses a static permittivity of 63 to 101 by axis.", "The remaining notes are on the crystal's structure and ground state.", "The ground state's two gaps alone don't show whether spin–orbit coupling has inverted the bands.", "Without spin–orbit coupling, the gap in r²SCAN+rVV10 of a compound of Pb, Bi or Po can be far wider than the real one, as it is in PbTe and Bi₂Te₃.", "With spin–orbit coupling a gap in r²SCAN+rVV10 is usually too narrow, unless the bands are inverted, so it needn't be nearer the real one than the gap without."], "caution": "Some of these results are doubtful; see the notes after them.", "values": {"host_band_gap_eV": 0.83, "stable_charges": [1, -1], "transition_levels": [{"charges": "+1/-1", "above_valence_band_eV": 0.55, "below_conduction_band_eV": 0.28}], "formation_energy_with_fermi_level_at_valence_band_top_eV": {"+2": 0.26, "+1": -0.28, "0": 0.45, "-1": 0.82}, "formation_energy_with_fermi_level_in_mid_gap_eV": 0.13, "growth_for_these_energies": {"favours_the_defect": "most", "chemical_potentials_from_elements_at_0_K_eV": {"Sn": -0.35, "Bi": -0.28}, "in_equilibrium_with": ["solid SnS from the Materials Project", "solid Tl₂SnS₃ from our own calculations"]}, "capture_of_a_carrier": {"charge_before": 0, "captures": "electron", "zero_phonon_line_eV": 0.46, "relaxation_energy_eV": 0.42, "mean_phonon_energy_meV": 24, "huang_rhys_factor": 17.4, "classical_barrier_to_nonradiative_capture_eV": 0.0, "emission_peak_if_radiative_eV": null, "emission_width_at_300_K_eV": null}}, "structure": {"cell": {"a": 4.095, "c": 22.098}, "sites": [["Tl", "3a", 0, 0, 0], ["Bi", "3b", 0, 0, 0.5], ["S", "6c", 0, 0, 0.2376]], "relaxed_in": "r²SCAN+rVV10", "starting_structure": "a measured one from the Crystallography Open Database"}, "ground_state": {"method": "r²SCAN+rVV10", "program": "our DFT code", "energy_above_hull_meV_per_atom": 0, "magnetic_order": "none"}, "notes_on_the_results": {"notes": ["Aligned by the mean electrostatic potential, HSE06's valence-band top lies 0.15 eV below r²SCAN+rVV10's, and its conduction-band bottom 0.07 eV above r²SCAN+rVV10's, whose gap is 0.61 eV with the supercell's settings. These values leave out spin–orbit coupling, which narrows the ground state's gap by 0.52 eV. Unless it is said below, a deep level stays put while those edges move, so its depth changes by that edge's shift.", "The level (+1/−1) takes more than one electron at once (negative U), and there the charge 0 lies 0.18 eV higher.", "At a charge of −1, it has 6 S at 2.88 Å, where Bi had 6 S at 2.84 Å. At a charge of +1, it has 6 S at 2.62 Å, where Bi had 6 S at 2.84 Å.", "At a charge of 0 the defect can capture an electron from the conduction-band bottom, which frees 0.46 eV. The atoms then move, by 3.1 amu^½ Å in mass-weighted distance, and give 0.42 eV to phonons, so the emission peaks at 0.04 eV. Of that relaxation, 0.12 eV is the correction for the cell's size, mostly for the ions' polarisation beyond it. The motion and its forces are only those within the cell. By the forces that set off that motion, the phonons' mean energy is 24 meV, and so the Huang–Rhys factor is 17. That makes the band 0.24 eV wide at half its height in the cold, and 0.36 eV at 300 K. The two states' parabolas cross 0.00 eV up, which is the classical barrier to capture without light. Any error in HSE06's gap passes into these energies. This capture is at the level (0/−1), 0.37 eV above the valence-band top and 0.46 eV below the conduction-band bottom. That isn't among the levels above, since the state at a charge of 0 misses being stable by 0.18 eV where it comes nearest. In that state, with one unpaired electron and 32% of the atoms' spin on one Sn, it has 6 S at 2.75 Å, where Bi had 6 S at 2.84 Å. Stiff modes rule the phonons' mean energy, so the Huang–Rhys factor is a lower bound. By these energies so much of what the capture frees goes to phonons that it would hardly give light, so its peak and width are only for information. In our tests in GaN, this method's emission peaks were 0.15 to 0.9 eV too low.", "With the Fermi level at the valence-band top, the formation energy is 0.83 eV at a charge of +3. By these runs that charge is never stable, and in a larger cell the defect may not keep it.", "With the Fermi level less than 0.28 eV above the valence-band top, or less than 0.01 eV below the conduction-band bottom, its energy is below zero, so it would form until it had pushed the Fermi level back.", "At a charge of +2, where it isn't stable, the last carriers may be the band's own, which only so small a cell holds near the defect. Only the nearest neighbours are listed, so longer bonds may be left out."], "on_the_method": {"known_error": "Twenty donors' levels were 0.15 eV from measured ones on average, but the seven deeper than 0.1 eV were 0.4 off and the worst 1.4; formation energies were 0.5 eV off for Schottky and Frenkel pairs, nearly all in halides, and a like calculation of neutral oxygen vacancies was 0.8 eV off."}}, "run_times": {"this_property": ["Our DFT code, r²SCAN single point, 2 runs (4 atoms): 3 s (100 k-points) and 3 s (392 k-points) on 4 vCPUs (AMD EPYC).", "Our DFT code, r²SCAN single point with band energies, 2 runs (4 atoms, 256 k-points): 3 s (bands at 14 k-points) and 5 s (bands at 150 k-points) on 4 vCPUs (AMD EPYC).", "Our DFT code, HSE06 single point with band energies (4 atoms, 196 k-points, bands at 1 k-point): 44 s on 16 vCPUs (Intel Xeon).", "Our DFT code, r²SCAN single point with band energies (4 atoms, 196 k-points, bands at 4 k-points): 7 s on 4 vCPUs (Intel Xeon).", "Our DFT code, r²SCAN DFPT Γ-point phonons, permittivity and Born charges with their ground state (4 atoms, 392 k-points, further k-points of its own for the field's response): 30 s on 16 vCPUs (Intel Xeon).", "Our DFT code, r²SCAN DFPT Γ-point phonons with their ground state (4 atoms, 1,728 k-points): 38 s on 16 vCPUs (Intel Xeon).", "pydefect, finite-size charge corrections, 17 runs: 2 to 3 s each on 4 vCPUs, summing to 40 s.", "Its runs, timed or not, include those on the perfect crystal, and any on an element, but not those behind its hull of competing phases."]}}